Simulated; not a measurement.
{"formula": "GdFeO3", "space_group": "Pnma", "property": "how the gap and the moments change with volume and pressure", "method": {"name": "a calculation under pressure, starting from the crystal as relaxed in PBE", "program": "our DFT code", "run_in": "PBE", "as_run": ["Our DFT code calculated the response to pressure, in PBE."], "in_general": "The crystal is held at 2% less and more volume, or 1% if its gap is narrow, with its shape and atoms relaxed, in the ground state's own method and magnetic order. The gap is that method's own, and not a hybrid's. No slope counts where the two sides differ widely, as when another band edge or spin state takes over. Our DFT code or VASP gives each cell's forces, stress, moments and levels. Our DFT code relaxes the atoms, and our own scripts do so for VASP, whose stress they correct for its cutoff. They also choose the cells and take differences."}, "notes": ["Our DFT code calculated the response to pressure, in PBE.", "These calculations were built for searches that have targets. A number that is said to meet or count for no target, or not to be judged, is one that we don't rely on."], "caution": "Some of these results are doubtful; see the notes after them.", "values": {"gap's_slope_with_the_logarithm_of_the_volume_in_eV": null, "gap's_slope_with_pressure_in_meV_per_GPa": null, "least_direct_gap's_slope_with_the_logarithm_of_the_volume_in_eV": null, "growth_of_the_moments_for_1%_more_volume_in_%": 0.14, "bulk_modulus_under_hydrostatic_pressure_in_GPa": 165}, "structure": {"cell": {"a": 5.678, "b": 7.693, "c": 5.351}, "sites": [["Gd", "4c", 0.0682, 0.25, 0.4817], ["Fe", "4a", 0, 0, 0], ["O", "4c", 0.4645, 0.25, 0.6059], ["O", "8d", 0.1963, 0.5547, 0.6961]], "relaxed_in": "PBE", "starting_structure": "a measured one from the Crystallography Open Database"}, "notes_on_the_results": {"notes": ["Under pressure: with 2% less and more volume (steps of 0.02 in ln V), and the shape and atoms relaxed, in the same magnetic order, the pressure changes by +3.44 and −3.15 GPa, which is a bulk modulus of 165 GPa. Each 1% of volume changes a by 0.29%, b by 0.38% and c by 0.33%.", "The PBE gap changes by −48 meV when squeezed and by +36 meV when stretched. Those make no single slope. The squeezed side alone gives a dE/d ln V of 2.40 eV and the stretched side 1.78, and neither counts for a target.", "The least direct gap changes by −48 meV when squeezed and by +36 meV when stretched. Those make no single slope. The squeezed side alone gives a dE/d ln V of 2.40 eV and the stretched side 1.78, and neither counts for a target.", "The integral of the spin density's size, which is 2.19 μB per atom, changes by −0.29% when squeezed and by +0.26% when stretched, so d ln m/d ln V is 0.14."]}, "run_times": {"this_calculation": ["Our DFT code, PBE relaxation in a fixed cell, 8 runs (20 atoms, 180 k-points, spin-polarised): from 48 s (1 step) to 5.6 min (6 steps) on 16 vCPUs, summing to 19 min.", "Our DFT code, PBE single point with band energies, 3 runs (20 atoms, 180 k-points, spin-polarised): from 58 s (bands at 81 k-points) to 99 s (bands at 76 k-points) on 16 vCPUs, summing to 3.7 min.", "Together these used 6.1 vCPU-hours."]}}